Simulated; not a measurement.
{"formula": "CaLa5Sn3", "space_group": "P6_3/mcm", "property": "orbital make-up of the electronic states", "method": {"name": "r²SCAN, with Löwdin's projections of the states", "program": "our DFT code", "known_error": "In our tests on 61 crystals, our DFT code and VASP agreed within 0.05 eV on a centre and 1 point on a share nine times in ten, but another choice of orbitals often changes a share by 10 to 60% of itself, and typically moves a centre by 0.1 eV, or by 0.3 for an early metal's d and 0.7 for a metal's p."}, "notes": ["Our DFT code projects the states on free atoms' orbitals, made orthogonal by Löwdin's method, and our own script averages over energy, so counts and shares are approximate.", "A shell's centre is the mean energy of the middle 80% of its filled states, over all its element's atoms, and its marks are the means around their 10% and 90% points. Its count includes its share of the bonds, so a formally empty shell has one too.", "Energies are from the Fermi level, and states are counted down to −12 eV, or −17 for La 5d, Sn 5s and Sn 5p. A shell may have gaps between its marks, so its centre is a mean and needn't be a level. Weight in a distant band can pull a mark far out, and the centre too.", "Densities of states are of both spins, and are converged to about 5%, except beside narrow peaks and in dips. Those at the Fermi level are averaged over about 0.1 eV, so beside a steep edge they take in its tail.", "The rest of the states lies in shells that aren't named, such as most elements' outer s, or in no orbital, as between the atoms. Most metals' empty p shells aren't projected on, so their neighbours' counts and shares take in part of that weight.", "The empty d shell of Ca is projected on for the shares, and not for the counts.", "The d shells of Ca and La are wide enough to take in part of the neighbours' states, so their weight in the filled states and at the Fermi level can be too high.", "The f shell of La is empty in the free atom, so its count is mixed in from other states, and its weight in the filled states and at the Fermi level depends much on the projection.", "These states are calculated without spin–orbit coupling, which would split Sn 5p.", "The remaining notes are on the crystal's structure and ground state.", "r²SCAN can give a metal moments that are too large, or that the real one lacks, and can choose the wrong order."], "structure": {"cell": {"a": 9.821, "c": 6.953}, "sites": [["Ca", "2b", 0, 0, 0], ["La", "4d", "1/3", "2/3", 0], ["La", "6g", 0.3331, 0, 0.25], ["Sn", "6g", 0.6679, 0, 0.25]], "relaxed_in": "r²SCAN", "starting_structure": "a calculated one from the Alexandria database"}, "values": {"filled_shells": {"La 5d": {"electrons_per_atom": 2.3, "centre_eV": -1.57, "lower_mark_eV": -4.8, "upper_mark_eV": -0.3}, "La 4f": {"electrons_per_atom": 0.1, "centre_eV": -1.13, "lower_mark_eV": -3.0, "upper_mark_eV": -0.2}, "Sn 5s": {"electrons_per_atom": 1.4, "centre_eV": -7.16, "lower_mark_eV": -7.5, "upper_mark_eV": -6.6}, "Sn 5p": {"electrons_per_atom": 3.0, "centre_eV": -1.9, "lower_mark_eV": -2.9, "upper_mark_eV": -1.1}}, "states_at_the_fermi_level_per_eV_per_atom": 0.56, "mean_states_per_eV_per_atom_in_ranges_from_the_fermi_level": {"−1.5 to 0 eV": 0.64, "−0.3 to 0 eV": 0.58, "0 to 0.3 eV": 0.63, "0 to 1.5 eV": 1.29}, "shares_at_the_fermi_level_percent": {"La 5d": 68, "Sn 5p": 9, "La 4f": 8, "Ca 3d": 7, "Sn 5s": 1, "the rest": 8}, "states_at_the_fermi_level_per_eV_per_atom_of_its_element": {"Ca 3d": 0.33, "La 5d": 0.68, "La 4f": 0.077, "Sn 5s": 0.016, "Sn 5p": 0.16}}, "ground_state": {"method": "r²SCAN", "program": "our DFT code", "energy_above_hull_meV_per_atom": 16, "magnetic_order": "ferromagnetic"}, "notes_on_the_results": {"notes": ["Within 1.5 eV of the Fermi level the density of states, per eV and atom and averaged over about 0.1 eV, is highest (2.43) at the upper end of that range. Within 1.5 eV of the Fermi level it is lowest (0.44) at −0.85 eV."]}, "run_times": {"this_property": ["Our DFT code, r²SCAN single point with density of states, 2 runs (18 atoms, 80 k-points, 640-point k-mesh for the density of states, spin-polarised): 1.9 to 2.1 min each on 16 vCPUs (AMD EPYC).", "Of these, the runs added for the analysis of the shells (methods run: r²SCAN) used 31 vCPU-minutes.", "Of these, the runs added for the analysis of the Fermi level (methods run: r²SCAN) used 33 vCPU-minutes.", "A calculation may also rest on runs that weren't added for it."]}}